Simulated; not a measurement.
{"material": "amorphous HfO₂", "defect": "Be in place of Hf", "method": "These results are calculated by density functional theory, in the hybrid HSE06 unless a key names another functional. The film is modelled by 6 periodic cells, with no surface, which were chosen from 12 for a low energy and a wide gap. First the learned potential PET-MAD-S 1.6 quenched them from the melt at about 70 K/ps, with springs to keep hot anions from pairing. r²SCAN then aged each by keeping whichever of over 100 local disturbances lowered it, and r²SCAN+rVV10 relaxed it to zero stress. Plain r²SCAN then relaxed its atoms once more. Each site is a random Hf atom of a cell. The film only relaxes about the defect, and isn't melted or annealed with it, so an impurity that was there during growth may be bonded otherwise. Our plane-wave PAW DFT code relaxed each charge at fixed volume and spin, first in r²SCAN (500 eV) from distorted starts and from the neighbouring charges' structures, and then in HSE06 (450 eV) from the best of those, at Γ. Spin–orbit coupling and zero-point motion are left out. Charged cells have Kumagai and Oba's correction, and vertical levels that of Gake et al., both in our own code, with the film's dielectric constants from perturbation theory in r²SCAN, at Γ in one to three of its cells.", "known_error": "In our tests, mostly on vacancies, H and main-group guests in oxides and nitrides, a site's thermodynamic level in HSE06 moved by 0.05 eV in VASP at the same structures (root mean square), by 0.2 in a cell four times as large, and by 0.2 with 60% more starts, which moved a mean of six sites by 0.1. Most hardly moved, and a few by 1 eV or more. Those starts moved HSE06's vertical levels by 0.4 eV, and formation energies in both HSE06 and r²SCAN by 0.2, apart from two sites in Si₃N₄. Where we compared them, HSE06's gaps of such cells lay from about 1.5 eV under measured ones (SiO₂ and AlN) to about 1 over (Nb₂O₅), so whether a level near an edge is in a real film's gap isn't settled.", "check_against_measurements": "In HSE06, eleven vertical levels in amorphous oxides were 0.9 eV from measured absorption, photoemission and detrapping energies (root mean square), which misses our bar of 0.6, though an absorption also has the attraction that these leave out. The error in a change was 1.2 eV, against 2.1 for predicting none. HSE06's thermodynamic levels in two silicate glasses failed against redox potentials in melts: under 80% of pairs were in order, and changes were worse than predicting none. A melt compensates each charge and these cells don't, and the errors follow the defect's charge, by about 1 eV for each unit.", "definitions": "A level is the Fermi level at which two relaxed charges are equal in energy, whatever barrier lies between them. A vertical level keeps the atoms of its first charge, and has no attraction between electron and hole. Each method's edges are its own highest filled and lowest empty levels of the same cell with nothing added. They can be tail states, and they and the film's own traps can lie on the miscoordinated atoms that a fast quench leaves. U is the level at which a charge gains an electron less that at which it loses one. It is given only at sites where every carrier is on or beside the defect, and the spin on the Be changes in both steps with no bond between anions made or broken, so its mean needn't be the difference of the mean levels. A carrier counts as spread if under about half of it lies in a sphere of 15 atoms' volume. So small a cell can't hold a shallow, hydrogen-like state. A state with no unpaired electron is spin-restricted. Each method has its own state of each charge, which is the lowest that it found, except that one with a spread carrier has to be 0.7 eV lower to count, and one with a carrier trapped elsewhere 0.5 eV. Charges that weren't tried can be lower, as the film itself can trap further carriers. A bond is any contact within 0.45 Å of the covalent radii's sum that no third atom bridges at over 80°. Formation energies have the Fermi level at the method's own valence edge, and exchange atoms with hcp Be and hcp Hf. They leave out what the glass itself gained, where undoing the defect shows a gain. If the Be held all the change, its formal valence would be the charge plus 4. An atom's spin or share is that in its Voronoi cell.", "charges_tried": ["0", "−1", "−2"], "site": "2 of 6", "place_angstrom": [7.66, 6.71, 5.67], "bonds_of_the_Hf_that_was_there_in_r2scan": "O at 1.99, O at 2.07, O at 2.07, O at 2.10, O at 2.21, O at 2.23, O at 2.30 Å", "the_host_cells_atoms_by_number_of_bonds_in_r2scan": {"Hf": {"6": 9, "7": 20, "8": 6, "9": 1}, "O": {"2": 1, "3": 37, "4": 32, "5": 2}}, "structure_before_relaxing_made_from_the_r2scan_host": {"lattice_angstrom": [[10.716, 0.198, -0.135], [0.195, 10.856, 0.181], [-0.131, 0.181, 10.721]], "positions_angstrom": {"Hf1": [1.67, 3.96, 5.41], "Hf2": [6.84, 9.04, 3.73], "Hf3": [1.4, 0.49, 5.13], "Hf4": [10.37, 1.7, 2.47], "Hf5": [6.75, 5.89, 2.44], "Hf6": [5.94, 1.47, 8.75], "Hf7": [9.3, 11.17, 10.78], "Hf8": [10.06, 5.91, 7.61], "Hf9": [9.34, 3.9, 4.69], "Hf10": [2.89, 4.46, 9.14], "Hf11": [5.9, 4.32, 7.35], "Hf12": [5.94, 4.17, 10.67], "Hf13": [2.96, 1.64, 7.52], "Hf14": [10.06, 9.2, 4.92], "Hf15": [5.26, 6.97, 9.06], "Hf16": [3.14, 9.58, 9.57], "Hf17": [6.6, 9.41, 0.5], "Hf18": [2.44, 4.19, 1.81], "Hf19": [4.82, 9.37, 6.46], "Hf20": [9.97, 4.2, 0.06], "Hf21": [1.61, 8.99, 2.24], "Hf22": [10.19, 6.52, 2.88], "Hf23": [7.77, 9.19, 8.01], "Hf24": [6.88, 1.93, 2.2], "Hf25": [0.23, 10.12, 8.13], "Hf26": [4.4, 6.13, 4.87], "Hf27": [4.11, 7.13, 1.28], "Hf28": [2.0, 7.46, 6.84], "Hf29": [1.72, 1.21, 0.14], "Hf30": [8.98, 7.84, 10.76], "Hf31": [9.47, 2.66, 7.6], "Hf32": [4.57, 2.64, 4.63], "Hf33": [1.31, 6.86, 10.36], "Hf34": [4.22, 10.75, 2.73], "Hf35": [7.54, 0.67, 5.51], "O36": [5.91, 6.32, 6.53], "O37": [1.08, 9.46, 6.24], "O38": [8.3, 10.36, 4.19], "O39": [10.89, 7.74, 1.1], "O40": [1.42, 5.94, 8.25], "O41": [3.9, 3.96, 0.49], "O42": [8.36, 4.91, 6.44], "O43": [4.77, 8.72, 10.52], "O44": [1.63, 2.27, 1.87], "O45": [2.92, 12.92, 5.52], "O46": [9.86, 4.17, 8.78], "O47": [5.77, 6.01, 0.48], "O48": [3.08, 4.05, 3.8], "O49": [10.38, 2.18, 0.23], "O50": [2.34, 2.45, 9.4], "O51": [8.77, 2.79, 3.06], "O52": [10.02, 6.48, 9.68], "O53": [5.26, 10.09, 4.49], "O54": [4.22, 5.5, 7.98], "O55": [8.57, 6.46, 1.55], "O56": [6.48, 1.84, 4.32], "O57": [3.57, 8.38, 7.98], "O58": [6.67, 10.97, 7.29], "O59": [7.33, 10.84, 9.79], "O60": [0.13, 5.08, 4.43], "O61": [7.0, 8.8, 5.87], "O62": [0.42, 2.4, 4.34], "O63": [8.83, 2.14, 5.75], "O64": [1.35, 4.74, 10.56], "O65": [10.68, 10.97, 4.02], "O66": [6.36, 8.0, 1.96], "O67": [7.37, 2.75, 7.96], "O68": [8.59, 9.35, 1.06], "O69": [3.64, 8.67, 2.54], "O70": [2.53, 3.62, 7.25], "O71": [4.54, 1.8, 2.78], "O72": [8.55, 0.98, 1.52], "O73": [10.65, 4.05, 6.44], "O74": [2.51, 5.83, 5.66], "O75": [3.22, 0.0, 0.67], "O76": [6.55, 5.36, 8.98], "O77": [4.63, 5.95, 2.85], "O78": [8.79, 7.82, 4.11], "O79": [1.26, 8.44, 8.75], "O80": [4.18, 0.38, 8.78], "O81": [0.54, 10.55, 1.32], "O82": [3.32, 10.74, 6.54], "O83": [2.19, -0.24, 3.37], "O84": [8.21, 5.38, 3.88], "O85": [5.37, 4.34, 5.25], "O86": [2.31, 6.24, 1.68], "O87": [6.34, 3.89, 2.11], "O88": [6.27, 7.04, 4.18], "O89": [4.9, 2.24, 6.76], "O90": [5.87, 8.63, 8.04], "O91": [10.81, 4.87, 1.8], "O92": [6.27, 1.91, 0.17], "O93": [0.72, 1.14, 7.0], "O94": [8.09, 4.01, 0.23], "O95": [6.27, 10.57, 2.16], "O96": [10.72, 7.36, 6.23], "O97": [2.37, 8.43, 0.4], "O98": [3.75, 7.97, 5.53], "O99": [9.25, 10.14, 6.7], "O100": [8.51, 7.34, 7.49], "O101": [0.61, 8.02, 3.7], "O102": [9.55, 9.42, 9.36], "O103": [4.92, 3.32, 8.99], "O104": [7.22, 8.08, 9.89], "O105": [3.35, 6.57, 10.04], "O106": [1.63, 10.9, 9.43], "O107": [9.58, 1.03, 8.72], "Be108": [7.66, 6.71, 5.67]}}, "gap_in_hse06_ev": 5.43, "gap_in_r2scan_ev": 4.33, "levels": [{"charges": "0/−1", "above_valence_edge_in_hse06_ev": 2.74, "below_conduction_edge_in_hse06_ev": 2.69, "above_valence_edge_in_r2scan_ev": 1.67, "notes_on_hse06": ["Here the spin changes on the atoms beside the Be, and hardly on the Be itself."]}, {"charges": "−1/−2", "above_valence_edge_in_hse06_ev": 1.0, "below_conduction_edge_in_hse06_ev": 4.43, "above_valence_edge_in_r2scan_ev": 0.4, "notes_on_hse06": ["Here the spin changes on the atoms beside the Be, and hardly on the Be itself."]}, {"charges": "0/−2", "above_valence_edge_in_hse06_ev": 1.87, "below_conduction_edge_in_hse06_ev": 3.56, "above_valence_edge_in_r2scan_ev": 1.04}], "vertical_levels": [{"from_charge": "−1", "to_charge": "−2", "above_valence_edge_in_hse06_ev": 3.09, "below_conduction_edge_in_hse06_ev": 2.35}], "states_in_hse06": [{"charge": "0", "unpaired_electrons": 0, "carriers": "on or beside the defect", "lowest_of_the_charges_tried_at_fermi_levels": "below 1.87 eV", "formation_energy_in_r2scan_ev": 5.89, "bonds_of_the_added_Be": "O at 1.61, O at 1.62, O at 1.67, O at 1.68 Å", "new_bonds_between_anions": ["O36–O42 at 1.42 Å"], "other_minima": [{"uncorrected_energy_over_this_in_hse06_ev": 0.98, "unpaired_electrons": 0, "carriers": "some trapped elsewhere in the film"}], "unpaired_electrons_tried_in_either_method": [0, 2], "starts": {"HSE06": 2, "r²SCAN": 30}, "largest_force_ev_per_angstrom": 0.035, "relaxed_positions_of_atoms_that_moved_over_0.15_angstrom": {"Hf2": [6.96, 8.82, 3.9], "Hf14": [9.86, 9.11, 4.97], "Hf23": [7.88, 9.15, 7.92], "Hf26": [4.22, 6.21, 4.69], "Hf30": [8.92, 7.76, 10.59], "Hf35": [7.41, 0.86, 5.65], "O36": [7.25, 5.52, 6.34], "O38": [8.11, 10.47, 4.43], "O42": [8.55, 4.93, 6.38], "O53": [5.31, 9.93, 4.62], "O54": [4.35, 5.64, 7.79], "O55": [8.52, 6.35, 1.31], "O56": [6.45, 2.02, 4.36], "O57": [3.85, 8.47, 8.16], "O58": [6.5, 10.6, 7.21], "O61": [7.95, 8.41, 5.83], "O67": [7.33, 2.51, 7.78], "O68": [8.62, 9.27, 0.94], "O78": [8.85, 8.06, 3.52], "O79": [1.4, 8.5, 8.74], "O84": [8.41, 5.41, 3.62], "O85": [5.1, 4.52, 5.37], "O88": [6.12, 7.03, 4.42], "O90": [6.15, 7.9, 7.35], "O94": [8.05, 3.82, 0.19], "O99": [9.22, 10.36, 6.82], "O100": [8.54, 7.19, 7.85], "O104": [7.1, 8.23, 9.75], "Be108": [7.41, 7.1, 6.61]}}, {"charge": "−1", "unpaired_electrons": 1, "carriers": "on or beside the defect", "formation_energy_in_r2scan_ev": 7.56, "correction_included_in_hse06_ev": 0.45, "bonds_of_the_added_Be": "O at 1.50, O at 1.53, O at 1.57 Å", "atoms_with_most_spin": [{"atom": "O88", "spin": 0.53, "from_the_added_atom_angstrom": 2.6, "bonds": "Hf at 2.11, Hf at 2.12, Hf at 2.17 Å"}, {"atom": "O77", "spin": 0.41, "from_the_added_atom_angstrom": 4.5, "bonds": "Hf at 2.13, Hf at 2.13, Hf at 2.22 Å"}], "other_minima": [{"uncorrected_energy_over_this_in_hse06_ev": 0.05, "unpaired_electrons": 1, "carriers": "some trapped elsewhere in the film"}, {"uncorrected_energy_over_this_in_hse06_ev": 0.36, "unpaired_electrons": 1}], "unpaired_electrons_tried_in_either_method": [1], "starts": {"HSE06": 4, "r²SCAN": 20}, "largest_force_ev_per_angstrom": 0.04, "relaxed_positions_of_atoms_that_moved_over_0.15_angstrom": {"Hf3": [1.24, 0.49, 5.09], "Hf11": [6.3, 4.44, 7.33], "Hf14": [9.83, 9.11, 4.97], "Hf19": [4.7, 9.62, 6.63], "Hf26": [4.58, 6.22, 5.21], "Hf35": [7.49, 0.84, 5.6], "O36": [6.27, 6.28, 6.44], "O37": [0.91, 9.47, 6.24], "O38": [8.18, 10.5, 4.32], "O42": [8.36, 4.62, 6.57], "O53": [5.32, 9.99, 4.66], "O54": [4.34, 5.65, 7.88], "O55": [8.6, 6.29, 1.32], "O56": [6.47, 1.99, 4.37], "O58": [6.57, 10.77, 7.21], "O61": [7.71, 8.51, 5.74], "O63": [8.97, 2.12, 5.65], "O67": [7.34, 2.48, 7.7], "O77": [4.74, 6.09, 3.09], "O78": [8.84, 8.05, 3.52], "O80": [4.16, 0.25, 8.69], "O82": [3.04, 10.7, 6.58], "O84": [8.42, 5.42, 3.66], "O85": [5.2, 4.27, 5.51], "O89": [4.75, 1.87, 6.72], "O90": [5.97, 8.43, 7.77], "O94": [8.04, 3.81, 0.19], "O98": [3.79, 8.02, 5.72], "O99": [9.2, 10.28, 6.8], "O100": [8.45, 7.25, 7.7], "O103": [5.06, 3.37, 8.85], "Be108": [7.44, 7.2, 6.5]}}, {"charge": "−2", "unpaired_electrons": 0, "lowest_of_the_charges_tried_at_fermi_levels": "above 1.87 eV", "formation_energy_in_r2scan_ev": 7.97, "correction_included_in_hse06_ev": 0.99, "bonds_of_the_added_Be": "O at 1.56, O at 1.64, O at 1.69, O at 1.76 Å", "other_minima": [{"uncorrected_energy_over_this_in_hse06_ev": 0.34, "unpaired_electrons": 0}], "unpaired_electrons_tried_in_either_method": [0], "starts": {"HSE06": 3, "r²SCAN": 14}, "largest_force_ev_per_angstrom": 0.041, "relaxed_positions_of_atoms_that_moved_over_0.15_angstrom": {"Hf2": [6.93, 8.93, 3.81], "Hf8": [9.83, 5.96, 7.45], "Hf26": [4.52, 6.23, 5.01], "Hf31": [9.3, 2.81, 7.61], "O36": [5.85, 6.53, 6.76], "O42": [8.27, 4.66, 6.51], "O52": [10.01, 6.62, 9.51], "O55": [8.61, 6.34, 1.38], "O58": [6.77, 11.05, 7.37], "O77": [4.74, 6.08, 3.02], "O78": [8.87, 7.93, 3.79], "O84": [8.46, 5.33, 3.63], "O88": [6.53, 6.96, 4.46], "O90": [5.82, 8.85, 8.15], "O94": [8.04, 3.86, 0.26], "O100": [8.29, 7.32, 7.28], "Be108": [7.07, 7.25, 6.11]}}]}